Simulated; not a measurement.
{"formula": "La2CuPtO6", "space_group": "P2_1/m", "property": "magnetic ground state among collinear orders", "method": {"name": "r²SCAN+U (U = 3 eV on Cu)", "program": "dft", "known_error": "It can choose the wrong order, or give one to a crystal that really has none, and on three antiferromagnets of divalent Cu in our tests, r²SCAN with a U made the strongest coupling 1.3 to 1.9 times the measured one. Its competing phases and elements may have used any of our builds. Put on one zero, their energies agreed within 0.13 meV per atom in nine of ten, but about one magnetic run in fifty ended in another state."}, "notes": ["The moments are spins alone, and a site's is that within a sphere whose radius is about 0.4 of its atom's shortest bond.", "A label such as Cu1 counts that element's sites, in the structure's order.", "The values with spin–orbit coupling rest on a further run, with no atom moved and the spins started along c. All the others leave it out.", "In our tests on ten oxides and oxychlorides of divalent Cu, the gap in r²SCAN with a U missed measured ones by 0.4 eV on average, and was from 1.0 too narrow to 0.4 too wide.", "Where Cu is beyond divalent, the gap and the moments can be false: r²SCAN with a U gave both to LaCuO₃, whose films are paramagnetic metals (Wang et al., arXiv:2504.07369, 2025)."], "caution": "Some of these results are doubtful; see the notes after them.", "structure": {"cell": {"a": 7.666, "b": 7.654, "c": 8.592, "beta": 90.86}, "sites": [["La", "2e", 0.215, 0.25, 0.2472], ["La", "2e", 0.2299, 0.25, 0.8007], ["La", "2e", 0.723, 0.25, 0.7862], ["La", "2e", 0.725, 0.25, 0.2319], ["Cu", "2a", 0, 0, 0], ["Cu", "2b", 0.5, 0, 0], ["Pt", "2c", 0, 0, 0.5], ["Pt", "2d", 0.5, 0, 0.5], ["O", "2e", 0.0788, 0.25, 0.54], ["O", "2e", 0.4796, 0.25, 0.4199], ["O", "2e", 0.5372, 0.25, 0.0115], ["O", "2e", 0.9609, 0.25, 0.9769], ["O", "4f", 0.044, 0.5416, 0.73], ["O", "4f", 0.2485, 0.5383, 0.4255], ["O", "4f", 0.2503, 0.0388, 0.0339], ["O", "4f", 0.4515, 0.0442, 0.7283]], "relaxed_in": "r²SCAN+U (U = 3 eV on Cu)", "starting_structure": "a guess, made by putting other elements into another crystal's structure, and relaxing or resizing it with learned potentials"}, "values": {"magnetic_order": "antiferromagnetic", "kind_of_order_is_decided_in_this_method": true, "net_moment_μB_per_formula_unit": 0.0, "site_moments_μB": {"Cu1": [0.61, -0.61], "Cu2": [0.61, -0.61]}, "with_spin_orbit": {"sizes_of_spin_moments_μB": {"Cu": 0.61}}, "without_it_on_the_same_k_points": {"sizes_of_spin_moments_μB": {"Cu": 0.61}}, "list_of_orders": [{"order": "the ground state's order (spins opposed in all of the Cu1–Cu1 pairs at 3.83 Å, all of the Cu2–Cu2 pairs at 3.83 Å, all of the Cu1–Cu2 pairs at 3.84 Å and none of the Cu1–Cu1 pairs at 8.58 Å)", "energy_meV_per_magnetic_atom": -144}, {"order": "spins opposed in all of the Cu1–Cu1 pairs at 3.83 Å, none of the Cu2–Cu2 pairs at 3.83 Å, half of the Cu1–Cu2 pairs at 3.84 Å and none of the Cu1–Cu1 pairs at 8.58 Å", "energy_meV_per_magnetic_atom": -83}, {"order": "spins opposed in none of the Cu1–Cu1 pairs at 3.83 Å, all of the Cu2–Cu2 pairs at 3.83 Å, half of the Cu1–Cu2 pairs at 3.84 Å and all of the Cu1–Cu1 pairs at 8.58 Å", "energy_meV_per_magnetic_atom": -83}, {"order": "parallel spins", "energy_meV_per_magnetic_atom": 0}]}, "ground_state": {"method": "r²SCAN+U", "program": "dft", "energy_above_hull_meV_per_atom": 0}, "notes_on_the_results": {"notes": ["By their coarse meshes of k-points, the list's energies can be several meV off.", "Spins are opposed in all of the Cu1–Cu1 pairs at 3.83 Å and in all of the Cu2–Cu2 pairs at 3.83 Å. The spins form alternating (110) layers, 2.7 Å apart. The pairs that O bridges at over 140° are Cu–O–Cu at 3.83 Å (156 to 162°), all opposed.", "This is the lowest state found from 17 collinear starts. The list's distances and energies, per Cu, are from rougher runs with fewer k-points, on the structure relaxed from parallel spins. With the two compared states relaxed and with the full k-points, this state lies 152 meV per Cu below parallel spins. The list leaves out further states, from −81 up. In the list, the state at 0 is a metal.", "The electrons with a U may settle in several states, and this is the lowest that a search found in this cell."]}}